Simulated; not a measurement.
{"formula": "Sc3ZnN", "space_group": "Pm-3m", "property": "orbital make-up of the electronic states", "method": {"name": "r²SCAN, with Löwdin's projections of the states", "program": "our DFT code", "known_error": "In our tests on 61 crystals, our DFT code and VASP agreed within 0.05 eV on a centre and 1 point on a share nine times in ten, but another choice of orbitals often changes a share by 10 to 60% of itself, and typically moves a centre by 0.1 eV, or by 0.3 for an early metal's d and 0.7 for a metal's p."}, "notes": ["Our DFT code projects the states on free atoms' orbitals, made orthogonal by Löwdin's method, and our own script averages over energy, so counts and shares are approximate.", "A shell's centre is the mean energy of the middle 80% of its filled states, over all its element's atoms, and its marks are the means around their 10% and 90% points. Its count includes its share of the bonds, so a formally empty shell has one too.", "What a shell has below the lowest energy that is counted, as in the 2s bands of N, O and F, is left out, so its count can be short.", "In our tests against measurement (in arXiv:1505.05245 and arXiv:2007.11150), r²SCAN put the d states of Zn and Cd 1.6 to 3.2 eV too high.", "Energies are from the Fermi level, and states are counted down to −12 eV, or −17 for Zn 3d. A shell may have gaps between its marks, so its centre is a mean and needn't be a level. Weight in a distant band can pull a mark far out, and the centre too.", "Densities of states are of both spins, and are converged to about 5%, except beside narrow peaks and in dips. Those at the Fermi level are averaged over about 0.1 eV, so beside a steep edge they take in its tail.", "The rest of the states lies in shells that aren't named, such as most elements' outer s, or in no orbital, as between the atoms. Most metals' empty p shells aren't projected on, so their neighbours' counts and shares take in part of that weight.", "The d shell of Sc is wide enough to take in part of the neighbours' states, so its weight in the filled states and at the Fermi level can be too high."], "caution": "The crystal's structure or ground state is in some doubt; see the notes after the results.", "values": {"filled_shells": {"Sc 3d": {"electrons_per_atom": 1.8, "centre_eV": -1.58, "lower_mark_eV": -4.7, "upper_mark_eV": -0.1}, "Zn 3d": {"electrons_per_atom": 9.9, "centre_eV": -6.36, "lower_mark_eV": -6.4, "upper_mark_eV": -6.3}, "N 2p": {"electrons_per_atom": 4.3, "centre_eV": -4.15, "lower_mark_eV": -5.3, "upper_mark_eV": -3.2}}, "states_at_the_fermi_level_per_eV_per_atom": 0.23, "mean_states_per_eV_per_atom_in_ranges_from_the_fermi_level": {"−1.5 to 0 eV": 0.71, "−0.3 to 0 eV": 1.45, "0 to 0.3 eV": 0.17, "0 to 1.5 eV": 0.43}, "shares_at_the_fermi_level_percent": {"Sc 3d": 88, "Zn 3d": 1, "the rest": 11}, "states_at_the_fermi_level_per_eV_per_atom_of_its_element": {"Sc 3d": 0.34, "Zn 3d": 0.008, "N 2p": 0.006}}, "structure": {"cell": {"a": 4.387}, "sites": [["Sc", "3c", 0, 0.5, 0.5], ["Zn", "1a", 0, 0, 0], ["N", "1b", 0.5, 0.5, 0.5]], "relaxed_in": "r²SCAN", "starting_structure": "a calculated one, made by putting other elements into a structure from the Materials Project or the Crystallography Open Database and relaxing it with the learned potential PET-OMat"}, "ground_state": {"method": "r²SCAN", "program": "our DFT code", "energy_above_hull_meV_per_atom": 11, "magnetic_order": "none"}, "notes_on_the_results": {"notes": ["Within 1.5 eV of the Fermi level the density of states, per eV and atom and averaged over about 0.1 eV, is highest (1.90) at −0.20 eV. It stays above half of that from −0.33 to −0.08 eV. Within 1.5 eV of the Fermi level it is lowest (0.15) at +0.10 eV.", "The remaining notes are on the crystal's structure and ground state.", "The crystal lies 11 meV per atom above another structure of this formula, one from OQMD in space group R-3c."]}, "run_times": {"this_property": ["Our DFT code, r²SCAN single point with density of states (5 atoms, 8×8×8 k-mesh, 15×15×15 k-mesh for the density of states): 6 s on 4 vCPUs (AMD EPYC)."]}}